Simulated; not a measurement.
{"step": "Si2Cl6* → SiCl2SiCl3* + Cl*", "covered_by": "Si*, 25 in the cell, or 15.8 a nm²", "face": "PtSi(011)", "about": "Part of a network of reactions for the thermal atomic layer deposition of PtSi on itself. The slab was cut from the crystal at rev-vdW-DF2's lattice (a = 5.657, b = 3.626, c = 5.967 Å), and is 8.2 Å thick, with its lowest 50% of atoms held and Si outermost. In rev-vdW-DF2 it had the lowest surface energy of 37 endings of 9 low-index faces that aren't polar, each in its smallest cell, at chemical potentials midway between those of the film's equilibria with its two neighbouring solids. In rev-vdW-DF2's tests of this slab with Cl, CO and an adatom, a finer k-mesh than the energies' moved an energy of adsorption by up to 0.02 eV (1.4%), and more held layers by 0.11 eV (9.7%), where the percentages are of those energies' mean size.", "method": "Plane-wave PAW DFT in our DFT code. rev-vdW-DF2 made the structures and vibrations, from starts that learned potentials proposed, and r²SCAN+rVV10, optB88-vdW and RPBE are single points on those structures. optB88-vdW is close kin to rev-vdW-DF2, so their agreement shows little. RPBE has no dispersion, so it binds large fragments too weakly, to the slab and to each other. A star marks what is adsorbed. Energies are electronic, with no zero-point energy unless they say so. PET-MAD ran with D3 dispersion. The slab is Pt48Si48, with its lowest 48 atoms held, in a cell of 1.58 nm² by 30 Å, with a dipole correction. Its k-mesh is 2×2 shifted for structures and 2×2 shifted for energies, which are extrapolated from a Gaussian smearing of 0.2 eV. Each energy had a search for lower electronic states. rev-vdW-DF2's also tested for a magnet, and the other methods have spin only where it found one. In a bond or a structure the slab's atoms are marked (s) and the layer's (l), and z is from the slab's highest atom under the layer alone. Atoms count as bonded within 1.22 times the sum of their covalent radii plus 0.1 Å, and hollows of different stacking aren't told apart. Wavenumbers are with the slab held still, so by the reduced mass the stretch of a bond to one of its atoms is too low, by up to about half where that atom is much the lighter. The layer is held still too, so the stretch of a heavy atom's bond to one of its light atoms can be several times too low. The layer serves as the surface. Its atoms stay near their places in the lowest arrangement found in which all touch the slab, and none of the slab's moves by over about 1.8 Å. Each energy is taken against that layer alone. Whatever the equation names is added to the whole layer. Whether such a layer would form, or last at a process's temperature, isn't tested here. Each reactant and product is at its lowest found, in a cell of its own with the whole layer. But Si2Cl6* was sought by landing the free molecule, so a lower form may lie behind a barrier. A path may pass through such a form, and the values still count from the given one.", "the_layer_alone_in_rev-vdW-DF2": {"copies_by_their_bonds": {"Si to 1 Pt and 1 Si": 13, "Si to 1 Si": 7, "Si to 1 Pt and 2 Si": 2, "Si to 2 Pt and 1 Si": 2, "no bond to the slab": 1}, "contacts_of_bonding_length_between_copies": {"Si–Si": 39}, "it_rebuilds_the_face": "It moves atoms of the slab by up to about 0.8 Å."}, "search": "The learned potential PET-MAD began 18 scans and 40 guesses with the bonds half made, and refined the lowest. DFT tried 3 of its lowest paths, and a lower one may exist. Moves between sites are taken to be faster than the step.", "known_errors": ["Against 15 barriers of small molecules on Ru, Rh, Ir and NiAl, derived from measurements (three are those of functionals that match molecular beams, one of them RPBE), the mean absolute error was 0.41 eV (46% of the mean size) in rev-vdW-DF2, 0.50 (55%) in r²SCAN+rVV10, 0.35 (39%) in optB88-vdW and 0.16 (18%) in RPBE. On average rev-vdW-DF2 put the 7 from the gas 0.56 eV (77%) too low, the 5 splittings on the surface 0.29 eV (31%) too low and the 3 recombinations 0.28 eV (22%) too high. In rev-vdW-DF2, 29 differences between them of over 0.2 eV (0.87 on average) were 58% off, and 86% had the right sign. So rev-vdW-DF2 missed our pass mark (0.2 eV and 25%, with differences under 50% off and 85% right in sign). RPBE met it. Trends between faces are barely tested. No measured case had a halogen, a precursor or a large ligand, or was on Mo or a silicide.", "That check is of clean faces. Among spectators only two values were checked, water's binding among O on Ru and CO's barrier to burning among O on Rh (with 0.44 of a layer, against the measured 0.5), and the mean absolute error was 0.18 eV (20% of the mean size) in rev-vdW-DF2, 0.33 (37%) in r²SCAN+rVV10, 0.18 (21%) in optB88-vdW and 0.27 (30%) in RPBE. These are too few for a pass.", "A lower arrangement may exist. A fragment that is no step's reactant has seldom had such a start.", "Of 161 random states and tops on covered faces, a search twice as long from another seed found one lower by over 0.1 eV for 29 (18%), by 1.12 eV at most, and only a higher one for 25. It found one for 1 of the 2 that had none.", "In 14 random cases with no spin in the narrower cells, VASP's r²SCAN+rVV10 gave the saddles' heights over their two ends within 0.008 eV of this program's on average (1.0% of their mean size), and 0.04 eV at worst."], "outcome": "The top is a saddle that was converged on DFT's forces, with a negative curvature along its mode. DFT relaxations from its two sides gave the structures before and after it. Those could stop at 0.05 eV/Å, so either may be a shelf and no true minimum. It's the highest point of a path of several stages, not all of which DFT followed. The reactants are still whole on both sides of this saddle, so it only changes how they're bound. A further search went on from there towards the products, and its top lies 0.30 eV lower in rev-vdW-DF2.", "top_above_the_reactants_eV": {"covered": {"rev-vdW-DF2": 0.47, "r²SCAN+rVV10": 0.56, "optB88-vdW": 0.49, "RPBE": 0.81, "range": "0.34 eV, 58% of their mean size (0.09 eV without RPBE)"}, "clean": {"rev-vdW-DF2": 0.41, "r²SCAN+rVV10": 0.38, "optB88-vdW": 0.46, "RPBE": 0.84}}, "top_above_the_free_molecule_eV": {"covered": {"rev-vdW-DF2": -0.12, "r²SCAN+rVV10": -0.05, "optB88-vdW": -0.26, "RPBE": 1.28, "range": "1.54 eV, 360% of their mean size (0.21 eV without RPBE)", "signs": "differ, but only by RPBE's"}, "clean": {"rev-vdW-DF2": -0.1, "r²SCAN+rVV10": -0.19, "optB88-vdW": -0.21, "RPBE": 1.19}}, "rise_of_the_top_from_the_clean_face_eV": {"rev-vdW-DF2": -0.03, "r²SCAN+rVV10": 0.14, "optB88-vdW": -0.05, "RPBE": 0.09, "range": "0.19 eV, of values near zero (0.19 eV without RPBE)", "signs": "differ"}, "rates": {"about": "By transition-state theory, at kT/h over the highest in free energy of the top and the two sides, with no tunnelling, diffusion or count of equivalent paths. Where two fragments meet, a constant is per site, and is to be multiplied by both coverages. The adsorbate's atoms vibrate harmonically on a rigid slab, with imaginary modes and those under 50 cm⁻¹ raised to that, which understates the entropy of what is loosely bound. They leave out the layer's own vibrations and the entropy of its arrangements. The products apart have no energy here, so no rise to them is counted.", "°C": [200, 300, 400], "forward": {"rev-vdW-DF2_zero_point_change_to_the_top_eV": -0.02, "rev-vdW-DF2_prefactor_over_the_top_at_300_°C_per_s": "9.7e+11", "log10_rate_constant_per_s": {"rev-vdW-DF2": [7.2, 8.0, 8.6], "r²SCAN+rVV10": [6.2, 7.3, 8.0], "optB88-vdW": [6.9, 7.8, 8.5], "RPBE": [3.5, 5.0, 6.1], "range": [3.7, 3.0, 2.5], "range_without_RPBE": [1.0, 0.7, 0.6]}}, "from_the_gas": {"about": "Of an ideal gas that is trapped at every collision, and then either leaves or takes this step, on 15 sites a nm².", "collisions_per_site_and_s_at_10_Pa": [4900.0, 4500.0, 4100.0], "log10_chance_per_collision": {"rev-vdW-DF2": [-4.2, -4.2, -4.2], "r²SCAN+rVV10": [-5.0, -4.9, -4.8], "optB88-vdW": [-2.7, -3.0, -3.2], "RPBE": [-19.1, -16.5, -14.7], "range": [16.4, 13.5, 11.5], "range_without_RPBE": [2.3, 1.9, 1.6]}}}, "in_rev-vdW-DF2": {"apart": {"Si2Cl6*": "no bond to the slab", "Cl*": "Cl to 1 Si"}, "along_the_path": {"before": {"eV_against_the_top_on_the_structures_mesh": -0.39, "parting_Si2–Cl3_Å": 2.05, "bonded": "no bond to the slab"}, "top": {"eV_against_the_top_on_the_structures_mesh": 0.0, "parting_Si2–Cl3_Å": 2.16, "bonded": "Si to 1 Si"}, "after": {"eV_against_the_top_on_the_structures_mesh": -0.31, "parting_Si2–Cl3_Å": 2.31, "bonded": "Si to 1 Si"}}, "at_the_top": {"bonds_to_the_slab_Å": {"Si2–Si(l)": [2.69]}, "own_bonds_Å": {"Cl1–Si2": 2.14, "Si2–Cl3": 2.16, "Si2–Cl4": 2.11, "Si2–Si5": 2.36, "Si5–Cl6": 2.06, "Si5–Cl7": 2.05, "Si5–Cl8": 2.08}, "bader_charge_e": -0.39, "bader_charges_e": {"Cl1": -0.73, "Si2": 1.91, "Cl3": -0.71, "Cl4": -0.71, "Si5": 2.03, "Cl6": -0.73, "Cl7": -0.71, "Cl8": -0.74}, "work_function_eV": {"the_layer_alone": 4.58, "with_it": 5.21}, "wavenumbers_cm-1": "45i 17 26 28 39 53 77 85 90 109 125 130 170 178 184 220 226 288 375 440 461 526 543 570", "structure_Å": "Cl1 0.00 0.00 4.39; Si2 -1.23 1.66 4.94; Cl3 -3.20 2.46 4.56; Cl4 -1.84 0.79 6.77; Si5 0.16 3.40 5.73; Cl6 -0.80 5.22 5.52; Cl7 0.70 3.18 7.69; Cl8 1.93 3.47 4.64; Si(l) -0.98 2.35 2.36"}}, "notes": ["Si2Cl6* is taken as it lands from the gas, with no full bond from its Si to the slab. A form with one may be much lower, and may be the one in which it lands on another face.", "The two faces' tops are bound in unlike ways, so their difference includes a change of path.", "In RPBE the reactant lies above the free molecule at this structure, so barriers and rates from that state mean little there."], "doubts": ["Some of these results are doubtful; see the notes after them."], "notes_on_the_results": {"doubts": ["Cl* moves distant atoms of the slab or the layer by up to 0.86 Å, so its energy may include a change of the face itself."]}, "run_times": ["a search for a fragment's layers with the learned potential PET-MAD (124 atoms): 2,722 s on 16 vCPUs (AMD EPYC).", "anneals by molecular dynamics, and relaxations with a learned potential, and not DFT (121 atoms): 119 s on one shared H100.", "relaxations with a learned potential, and not DFT (121 atoms): 1 s on one shared H100.", "rev-vdW-DF2 relaxation of a slab in our DFT code, 4 runs (121 atoms): 138 to 180 s each on 16 vCPUs (AMD EPYC).", "rev-vdW-DF2 single point on a slab in our DFT code, with a search for lower electronic states, 4 runs (121 to 129 atoms): 53 to 506 s each on 16 vCPUs (AMD EPYC).", "a search for a fragment's poses with the learned potential PET-MAD (129 atoms): 1,493 s on 16 vCPUs (Intel Xeon).", "a search for a step's saddles with the learned potential PET-MAD, 2 runs (129 atoms): 1,174 to 2,447 s each on 16 vCPUs (Intel Xeon).", "rev-vdW-DF2 search for a saddle and its ends in our DFT code, with the learned potential PET-MAD choosing the steps, 2 runs (129 atoms): 1,295 to 5,540 s each on 16 vCPUs (Intel Xeon).", "r²SCAN+rVV10 single point on a slab in our DFT code, with a search for lower electronic states, 2 runs (121 to 129 atoms): 326 to 347 s each on 16 vCPUs (AMD EPYC, Intel Xeon).", "optB88-vdW single point on a slab in our DFT code, with a search for lower electronic states, 2 runs (121 to 129 atoms): 65 to 74 s each on 16 vCPUs (AMD EPYC, Intel Xeon).", "RPBE single point on a slab in our DFT code, with a search for lower electronic states, 2 runs (121 to 129 atoms): 45 to 65 s each on 16 vCPUs (AMD EPYC).", "rev-vdW-DF2 force constants of an adsorbate by finite differences in our DFT code, 2 runs (129 atoms): 904 to 1,092 s each on 16 vCPUs (Intel Xeon)."]}